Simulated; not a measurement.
{"formula": "MgMnBr6", "space_group": "P-31m", "property": "effective masses", "method": {"name": "r²SCAN+U+rVV10 without spin–orbit coupling or phonons, as the bare bands' conductivity masses, averaged over each edge's carriers at 300 K", "program": "The DFT code and BoltzTraP2 26.3.1", "known_error": "We have no test on magnets, whose masses depend strongly on the functional and the U."}, "notes": ["A carrier's mass is the harmonic mean over directions.", "The distance to the next band is the least at one k-point, among the states within 0.1 eV of the edge.", "A density-of-states mass is that of one band with both spins which would hold as many carriers.", "The moments are held in their order, which a real crystal may have lost at 300 K. Another order, even of nearly the same energy, can halve or double a heavy mass.", "These masses can depend strongly on the U, and with the same U two codes differed by a quarter in one of our tests. Real carriers in such a crystal may hop as small polarons, which are left out.", "The remaining notes are on the crystal's structure and ground state.", "In our tests on five chlorides and bromides, the gap in r²SCAN with a U was up to 1.5 eV too narrow.", "r²SCAN+U+rVV10 can choose the wrong magnetic order, or give one to a crystal that really has none."], "caution": "Some of these results are doubtful; see the notes after them.", "values": {"electron_mass_mₑ": 2.6, "electron_masses_by_direction_mₑ": {"in the ab plane": 4.4, "along c": 1.4}, "electron_density_of_states_mass_mₑ": 4.3, "effective_density_of_conduction_states_at_300_K_per_cm3": 2.2e+20, "conduction_bottom_at": "L", "distance_to_the_next_conduction_band_of_its_spin_eV": 0.0, "distance_to_the_conduction_bottom_of_the_other_spin_eV": 2.14, "hole_mass_mₑ": 1.9, "hole_masses_by_direction_mₑ": {"in the ab plane": 1.6, "along c": 2.6}, "hole_density_of_states_mass_mₑ": 2.1, "effective_density_of_valence_states_at_300_K_per_cm3": 7.7e+19, "valence_top_at": "K", "distance_to_the_next_valence_band_of_its_spin_eV": 0.48, "distance_to_the_valence_top_of_the_other_spin_eV": 0.04}, "structure": {"cell": {"a": 6.443, "c": 6.381}, "sites": [["Mg", "1a", 0, 0, 0], ["Mn", "1b", 0, 0, 0.5], ["Br", "6k", 0.3108, 0, 0.2697]], "relaxed_in": "r²SCAN+U+rVV10 (U = 1.7 eV on Mn)", "starting_structure": "a calculated one from the Alexandria database"}, "ground_state": {"method": "r²SCAN+U+rVV10", "program": "dft", "energy_above_hull_meV_per_atom": 131, "magnetic_order": "ferromagnetic"}, "notes_on_the_results": {"notes": ["The gap of these bands, 0.34 eV, is well under HSE06's, 1.07, but HSE06 can overstate the gaps of such compounds, so either may be the nearer.", "The real crystal may be a metal, without these band edges.", "The remaining notes are on the crystal's structure and ground state.", "The crystal's relaxation began in space group C2/m with 8 atoms in the primitive cell, and ended within 0.03 Å of the higher symmetry of space group P-31m."]}, "run_times": {"this_property": ["r²SCAN+U+rVV10 single point with band energies, 5 runs (8 atoms, 192 k-points, spin-polarised): from 11 s (bands at 289 k-points) to 21 s (bands at 74 k-points) on 16 vCPUs, summing to 79 s.", "BoltzTraP2, band interpolation and Boltzmann transport (8 atoms, 10 bands, 589 irreducible k-points): 9 s on 4 vCPUs (AMD EPYC).", "Together these used 22 vCPU-minutes."]}}